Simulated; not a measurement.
{"material": "amorphous SiO₂/largely crystalline HfO₂ with an oxide layer of 50% Mo and 50% Tm", "family": "dipole layers between amorphous silica and largely crystalline hafnia", "design": {"dopant": "Mo", "codopant": "Tm", "share": 50}, "added_cations_1e14_per_cm2": {"Mo": 3.63, "Tm": 3.63}, "method": "Learned potentials made this structure. NEP89 quenched the two films, and PET-MAD relaxed them, and then, with every mass set to 25 u, melted the middle of the stack at 5000 K, held it at 3200 K for 4.5 ps, cooled it to 1400 K in 9 ps and then to 100 K, and relaxed it. r²SCAN in our DFT code at 500 eV (PAW, Γ point, dipole correction) then relaxed it for up to 12 steps, towards 0.12 eV/Å. Atoms tagged 0 stayed where the potentials put them, and those tagged 2 moved as one body. The undoped stacks' and crystalline oxides' values were calculated beforehand in our DFT code, with the same PAW files. A threshold shift is the vacuum step of a blank, which is the same stack with a layer of HfO₂, less this stack's. The learned potential is poor for open 4f shells, so it melted Lu in place of Tm, and only the DFT relaxation tells the two apart. There Tm is trivalent, with its 4f electrons held in the core, so their levels are left out of the gap.", "check_against_measurements": "This method missed its check: for six elements, differences between mean shifts were 0.32 V off, where 0.25 was allowed and predicting no change gives 0.44. That supports a large change's direction, and not its size. The other quantities are unchecked. No measured shift was compared for Mo. No measured shift was compared for Tm.", "limits": "There is no silicon channel, gate metal or fixed charge, and the layer was put at the interface by hand. The potentials have no explicit long-range electrostatics. PET-MAD's energies favour large dipoles more than r²SCAN's do, so it probably exaggerates differences between layers. The slab's free faces can set its gap. The melt's height is fixed by an assumed volume for each oxide, which the added thickness mostly repeats.", "note": "This is one small glass. Its step scatters from glass to glass by 0.6 to 1.2 V, depending on the layer, so only the mean of many is a prediction. A state's shares are as our DFT code divides it among the atoms, and another division would give other shares.", "caution": "Some of these results are doubtful; see the notes after them.", "zero_of_the_shifts": "The blank only adds HfO₂ to HfO₂, which should shift nothing, yet its vacuum step lies 0.26 ± 0.05 V from that of the stack with no layer, for an unknown cause. So the zero of these shifts is unsure by about that much, and those from the blank were mostly more negative than the measured ones. This layer's mean shift is negative from the blank and positive from the stack with no layer, so the calculation doesn't show which way it moves a threshold.", "threshold_shift_of_all_cells_V": {"mean": -0.023, "standard_error": 0.073, "cells": 126, "mean_from_the_stack_with_no_layer": 0.239}, "r2SCAN": {"vacuum_step_hafnia_less_silica_eV": -1.972, "slab_gap_eV": 2.925, "highest_filled_state_shares": {"O": 0.96, "Si": 0.03, "Hf": 0.0, "Tm": 0.01, "Mo": 0.0}, "lowest_empty_state_shares": {"O": 0.39, "Si": 0.0, "Hf": 0.04, "Tm": 0.02, "Mo": 0.55}, "threshold_shift_V": 0.401, "largest_force_left_eV_per_angstrom": 0.072, "dopants": {"Mo": {"effective_coordination_number": 4.14, "oxygen_bond_angstrom": 1.796, "share_of_its_oxygens_on_Si": 0.0, "share_of_its_oxygens_on_Hf": 0.67}, "Tm": {"effective_coordination_number": 6.44, "oxygen_bond_angstrom": 2.275, "share_of_its_oxygens_on_Si": 0.04, "share_of_its_oxygens_on_Hf": 0.72}}, "Si_O_Si_bridges": 47, "oxygens_on_one_Si": 2, "O_O_bonds": 0}, "structure_from_the_learned_potentials": {"cell_angstrom": [10.5, 10.5, 30.0], "elements": "O Si Si O O Si Si O O Si O O O O O O Si Si O O O O O Si O O O O O Si O O Si Si Si O O O O O Si O Si O O Si O Si O O O O O O Si Si Si O Si O Si O O O O O Si Si Si O O O O O O O Hf O O Hf Hf O Hf O Hf O O Hf O O O Hf O O Hf O Hf O O Hf O O O O Hf O O O Hf Hf O O O Hf O Hf O Hf O O O Hf O Hf O Hf O O O Hf O O Hf O O Hf O Hf O O O Hf O O O O O Tm Mo O Mo Tm Mo O O Mo O O O O O Tm O O O O O O Tm O", "tags": "01110110100100100000110011110000010110001101001101000110001101001101100012212112121121211212222111121122221221122221211121122112121112212211212211111111111111111111111111", "positions_angstrom": [[3.617, 1.126, 7.385], [0.18, 1.136, 11.537], [7.99, 0.865, 11.859], [7.997, 0.829, 10.225], [2.63, 7.328, 5.558], [6.952, 5.65, 11.796], [2.996, 1.385, 11.446], [6.095, 4.151, 5.795], [7.141, 6.476, 13.145], [1.507, 3.139, 6.181], [9.418, 0.23, 6.012], [2.093, 8.441, 9.984], [2.141, 4.634, 5.942], [0.182, 6.115, 6.004], [6.02, 2.771, 10.134], [10.441, 2.784, 5.848], [6.279, 2.517, 5.985], [1.749, 6.162, 6.334], [7.219, 9.412, 6.864], [8.988, 1.961, 7.935], [3.062, 10.305, 11.794], [9.346, 1.686, 12.294], [2.459, 2.173, 5.284], [8.832, 9.543, 6.964], [6.242, 4.213, 12.232], [4.459, 8.333, 11.1], [8.997, 8.072, 10.606], [8.404, 6.469, 17.075], [9.32, 8.074, 6.568], [2.61, 7.685, 8.654], [4.846, 8.746, 6.325], [6.202, 2.205, 7.584], [6.778, 5.261, 6.786], [9.412, 8.93, 11.928], [9.443, 6.507, 6.94], [0.024, 1.394, 9.937], [6.667, 1.598, 12.399], [1.699, 2.822, 7.776], [9.465, 6.393, 8.571], [7.808, 2.2, 5.534], [0.783, 6.894, 12.495], [5.952, 6.3, 10.683], [3.26, 8.761, 6.101], [0.35, 6.295, 11.016], [5.09, 1.649, 5.269], [9.194, 1.832, 6.31], [2.944, 1.57, 9.85], [2.914, 8.747, 11.363], [9.324, 9.931, 8.463], [8.348, 5.503, 10.916], [3.969, 6.852, 8.967], [2.619, 8.9, 7.579], [6.53, 4.688, 8.285], [0.129, 10.007, 11.683], [5.751, 2.767, 11.721], [3.077, 2.262, 8.412], [6.088, 8.315, 7.231], [6.265, 6.781, 6.741], [9.414, 6.53, 10.22], [1.544, 1.838, 12.049], [3.602, 1.123, 5.754], [4.202, 2.308, 12.048], [8.343, 5.433, 6.441], [1.749, 6.509, 7.942], [8.136, 9.831, 12.406], [10.049, 7.867, 12.975], [5.746, 3.326, 8.662], [9.201, 0.906, 9.135], [5.148, 7.446, 9.934], [5.972, 8.356, 8.864], [3.092, 10.142, 5.251], [4.138, 3.494, 8.512], [4.107, 2.64, 20.922], [0.243, 7.951, 22.725], [0.292, 9.702, 24.68], [1.34, 9.736, 20.985], [1.658, 9.7, 23.205], [6.652, 9.819, 21.064], [3.959, 4.319, 19.057], [6.907, 2.694, 23.224], [0.044, 7.98, 20.486], [5.495, 0.949, 22.735], [7.812, 2.629, 19.412], [6.48, 1.05, 19.142], [9.498, 4.445, 24.316], [4.1, 6.154, 20.888], [8.35, 9.698, 24.745], [0.115, 4.493, 20.656], [4.112, 9.64, 20.73], [8.018, 4.444, 22.937], [8.937, 1.866, 15.45], [6.906, 6.195, 23.223], [3.093, 9.699, 24.74], [8.352, 6.198, 24.745], [1.657, 2.7, 23.203], [9.072, 0.969, 18.895], [7.783, 9.776, 19.285], [9.341, 9.674, 20.718], [1.349, 7.919, 19.025], [6.91, 9.696, 23.219], [1.26, 1.058, 18.94], [4.038, 7.753, 18.885], [5.536, 2.694, 24.696], [5.491, 4.443, 22.737], [1.656, 6.201, 23.205], [2.773, 7.951, 22.921], [4.057, 9.411, 17.075], [8.021, 7.946, 22.932], [9.497, 7.947, 24.315], [5.302, 4.478, 20.611], [8.939, 3.359, 17.702], [5.492, 7.94, 22.737], [8.351, 2.694, 24.749], [9.499, 0.947, 24.314], [5.537, 6.192, 24.696], [5.219, 7.849, 20.664], [0.241, 4.449, 22.724], [5.153, 0.892, 20.711], [0.536, 3.796, 16.061], [9.168, 8.26, 18.652], [0.294, 2.7, 24.681], [2.715, 2.736, 19.426], [6.647, 2.699, 21.09], [4.24, 4.448, 24.318], [5.536, 9.696, 24.686], [7.732, 6.33, 18.942], [1.29, 6.214, 21.082], [2.775, 0.948, 22.919], [9.379, 2.847, 20.608], [4.24, 7.947, 24.318], [6.626, 6.163, 21.053], [6.883, 4.445, 19.115], [0.009, 0.892, 20.555], [2.771, 4.452, 22.921], [0.293, 6.198, 24.682], [5.378, 0.534, 17.312], [0.246, 0.954, 22.723], [4.241, 0.947, 24.316], [5.796, 6.498, 17.327], [1.395, 2.646, 21.069], [8.024, 0.946, 22.929], [1.458, 5.337, 15.476], [3.094, 2.699, 24.732], [3.094, 6.201, 24.737], [7.568, 4.496, 15.218], [2.155, 7.802, 12.443], [5.069, 7.713, 15.237], [7.104, 6.706, 15.203], [4.421, 7.521, 16.865], [2.987, 6.395, 16.751], [7.965, 3.1, 16.187], [2.684, 9.628, 19.134], [9.647, 8.162, 16.723], [0.43, 7.034, 16.212], [8.538, 8.354, 15.381], [2.857, 2.356, 15.587], [0.994, 5.773, 13.63], [4.364, 1.397, 15.608], [2.512, 2.583, 17.293], [10.361, 9.79, 16.802], [1.509, 1.325, 15.171], [0.137, 1.686, 17.038], [3.018, 3.988, 14.854], [6.492, 2.331, 16.821], [9.389, 6.061, 20.114], [6.7, 7.996, 19.295], [3.992, 1.012, 18.843], [1.312, 4.313, 19.098], [2.646, 6.101, 19.283], [6.888, 9.843, 17.365]]}, "structure_after_r2SCAN": {"cell_angstrom": [10.5, 10.5, 30.0], "elements": "O Si Si O O Si Si O O Si O O O O O O Si Si O O O O O Si O O O O O Si O O Si Si Si O O O O O Si O Si O O Si O Si O O O O O O Si Si Si O Si O Si O O O O O Si Si Si O O O O O O O Hf O O Hf Hf O Hf O Hf O O Hf O O O Hf O O Hf O Hf O O Hf O O O O Hf O O O Hf Hf O O O Hf O Hf O Hf O O O Hf O Hf O Hf O O O Hf O O Hf O O Hf O Hf O O O Hf O O O O O Tm Mo O Mo Tm Mo O O Mo O O O O O Tm O O O O O O Tm O", "tags": "01110110100100100000110011110000010110001101001101000110001101001101100012212112121121211212222111121122221221122221211121122112121112212211212211111111111111111111111111", "positions_angstrom": [[3.617, 1.126, 7.385], [0.225, 1.109, 11.516], [8.044, 0.867, 11.865], [8.034, 0.835, 10.236], [2.63, 7.328, 5.558], [6.978, 5.62, 11.719], [3.046, 1.348, 11.425], [6.095, 4.151, 5.795], [7.162, 6.506, 13.022], [1.507, 3.139, 6.181], [9.418, 0.23, 6.012], [2.133, 8.453, 9.99], [2.141, 4.634, 5.942], [0.182, 6.115, 6.004], [6.041, 2.75, 10.122], [10.441, 2.784, 5.848], [6.279, 2.517, 5.985], [1.749, 6.162, 6.334], [7.219, 9.412, 6.864], [8.988, 1.961, 7.935], [3.136, 10.273, 11.79], [9.409, 1.674, 12.287], [2.459, 2.173, 5.284], [8.832, 9.543, 6.964], [6.261, 4.205, 12.204], [4.5, 8.263, 11.124], [8.97, 8.049, 10.614], [8.425, 6.385, 16.865], [9.32, 8.074, 6.568], [2.61, 7.685, 8.654], [4.846, 8.746, 6.325], [6.202, 2.205, 7.584], [6.778, 5.261, 6.786], [9.43, 8.914, 11.914], [9.443, 6.507, 6.94], [0.061, 1.377, 9.922], [6.729, 1.614, 12.408], [1.699, 2.822, 7.776], [9.465, 6.393, 8.571], [7.808, 2.2, 5.534], [0.812, 6.876, 12.417], [5.98, 6.235, 10.593], [3.26, 8.761, 6.101], [0.384, 6.328, 10.93], [5.09, 1.649, 5.269], [9.194, 1.832, 6.31], [2.969, 1.546, 9.839], [2.966, 8.718, 11.366], [9.324, 9.931, 8.463], [8.389, 5.455, 10.882], [3.969, 6.852, 8.967], [2.619, 8.9, 7.579], [6.53, 4.688, 8.285], [0.154, 9.98, 11.651], [5.788, 2.748, 11.707], [3.077, 2.262, 8.412], [6.088, 8.315, 7.231], [6.265, 6.781, 6.741], [9.42, 6.524, 10.198], [1.598, 1.788, 12.042], [3.602, 1.123, 5.754], [4.246, 2.272, 12.039], [8.343, 5.433, 6.441], [1.749, 6.509, 7.942], [8.178, 9.833, 12.42], [10.092, 7.84, 12.938], [5.746, 3.326, 8.662], [9.224, 0.907, 9.13], [5.166, 7.417, 9.916], [5.972, 8.356, 8.864], [3.092, 10.142, 5.251], [4.138, 3.494, 8.512], [4.005, 2.584, 20.662], [0.123, 7.9, 22.451], [0.172, 9.651, 24.405], [1.234, 9.688, 20.7], [1.538, 9.65, 22.93], [6.548, 9.775, 20.798], [3.878, 4.266, 18.794], [6.786, 2.643, 22.949], [-0.052, 7.935, 20.219], [5.375, 0.898, 22.46], [7.704, 2.565, 19.116], [6.388, 0.976, 18.872], [9.378, 4.394, 24.041], [4.007, 6.106, 20.619], [8.23, 9.647, 24.471], [0.017, 4.442, 20.376], [4.01, 9.577, 20.45], [7.898, 4.393, 22.662], [8.848, 1.79, 15.2], [6.786, 6.144, 22.949], [2.973, 9.648, 24.465], [8.232, 6.147, 24.471], [1.537, 2.649, 22.928], [8.982, 0.902, 18.61], [7.683, 9.725, 19.024], [9.234, 9.634, 20.465], [1.249, 7.86, 18.753], [6.79, 9.645, 22.944], [1.174, 1.022, 18.668], [3.979, 7.701, 18.609], [5.416, 2.643, 24.421], [5.371, 4.392, 22.462], [1.536, 6.15, 22.93], [2.652, 7.9, 22.646], [3.918, 9.363, 16.816], [7.901, 7.895, 22.657], [9.376, 7.896, 24.04], [5.208, 4.419, 20.341], [8.861, 3.309, 17.428], [5.372, 7.888, 22.462], [8.231, 2.643, 24.474], [9.378, 0.896, 24.04], [5.417, 6.141, 24.421], [5.124, 7.796, 20.394], [0.121, 4.398, 22.449], [5.054, 0.831, 20.436], [0.548, 3.65, 15.82], [9.107, 8.234, 18.399], [0.174, 2.649, 24.406], [2.629, 2.684, 19.164], [6.552, 2.638, 20.808], [4.12, 4.397, 24.043], [5.416, 9.645, 24.412], [7.638, 6.255, 18.676], [1.19, 6.161, 20.807], [2.655, 0.897, 22.644], [9.274, 2.8, 20.306], [4.12, 7.896, 24.043], [6.524, 6.095, 20.785], [6.786, 4.383, 18.845], [-0.094, 0.848, 20.274], [2.651, 4.402, 22.647], [0.172, 6.147, 24.407], [5.268, 0.477, 17.034], [0.126, 0.903, 22.449], [4.121, 0.896, 24.041], [5.776, 6.483, 17.09], [1.286, 2.596, 20.799], [7.903, 0.895, 22.654], [1.462, 5.208, 15.272], [2.974, 2.648, 24.457], [2.974, 6.15, 24.462], [7.49, 4.457, 15.007], [2.194, 7.766, 12.434], [5.054, 7.729, 15.014], [7.086, 6.696, 15.072], [4.37, 7.491, 16.613], [2.978, 6.313, 16.484], [7.875, 3.031, 15.935], [2.582, 9.587, 18.837], [9.694, 8.079, 16.535], [0.429, 6.91, 16.004], [8.556, 8.333, 15.241], [2.796, 2.267, 15.327], [0.991, 5.668, 13.457], [4.297, 1.294, 15.316], [2.55, 2.517, 17.04], [10.448, 9.696, 16.6], [1.442, 1.207, 14.968], [0.062, 1.568, 16.732], [3.001, 3.9, 14.601], [6.404, 2.278, 16.606], [9.292, 6.01, 19.849], [6.653, 7.935, 19.077], [3.906, 0.951, 18.595], [1.229, 4.26, 18.826], [2.565, 6.05, 19.008], [6.739, 9.752, 17.113]]}, "notes_on_the_results": {"known_limit": "Where our DFT code holds a lanthanide's 4f shell in the core, it uses pslibrary's PAW files with an added f projector. That projector was set by agreement with VASP, so a repeat in VASP isn't wholly independent. "}, "run_times": ["melt and quench of 2 cells with the learned potential PET-MAD, 64 runs (170 atoms): 2,460 to 6,256 s each on 4 vCPUs (AMD EPYC, Intel Xeon).", "r²SCAN relaxation in our DFT code, 127 runs (170 atoms): 142 to 1,276 s each on 16 vCPUs (AMD EPYC, Intel Xeon).", "HSE06 single point in our DFT code, 4 runs (170 atoms): 620 to 1,234 s each on 16 vCPUs (AMD EPYC, Intel Xeon)."]}